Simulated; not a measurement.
{"formula": "CdO", "space_group": "Fm-3m", "property": "the optical frequencies, with the atoms that move in each", "method": {"name": "lattice dynamics at Γ, starting from the crystal as relaxed in vdW-DF-cx", "program": "VASP 6.6.1", "run_in": "vdW-DF-cx", "as_run": ["VASP calculated the vibrations at Γ from displacements in vdW-DF-cx, for the relaxed crystal."], "in_general": "The harmonic frequencies at the zone centre of the primitive cell are calculated in the ground state's own method and magnetic order, for a metal or an insulator. They leave out the longitudinal shift, anharmonicity and the rest of the zone, so they can't show that a crystal is stable. Against 15 or more crystals' measurements, r²SCAN's and HSE06's highest frequency was typically 2 or 3% off, more if soft. Our DFT code gives the force constants, or VASP the forces on displaced atoms, from which our own scripts take them. The scripts impose the crystal's symmetry and the acoustic sum rule, and find the modes."}, "notes": ["VASP calculated the vibrations at Γ from displacements in vdW-DF-cx, for the relaxed crystal."], "values": {"lowest_optical_vibration_at_Γ_in_cm⁻¹": 260, "highest_vibration_at_Γ_without_the_longitudinal_shift_in_cm⁻¹": 260}, "structure": {"cell": {"a": 4.698}, "sites": [["Cd", "4a", 0, 0, 0], ["O", "4b", 0.5, 0.5, 0.5]], "relaxed_in": "vdW-DF-cx", "starting_structure": "a measured one from the Crystallography Open Database"}, "notes_on_the_results": {"notes": ["Optical vibrations at Γ in cm⁻¹: 260 (×3). Its kinetic energy is 88% O and 12% Cd.", "Each element's frequency in cm⁻¹, if one of its atoms moved in every primitive cell, all in step, with the other atoms held, as a root mean square over sites and directions: Cd 92 and O 244. That leaves out the forces between an atom and its own copies, the nearest 3.3 Å away, so an atom that moved alone could be far faster. The root mean square of all the frequencies at Γ, with the three acoustic ones as zero, is 184 cm⁻¹."]}, "run_times": {"this_calculation": ["VASP, vdW-DF-cx forces in one displaced cell for Γ phonons, 2 runs (2 atoms, 20×20×20 k-mesh): 45 to 54 s each on 16 vCPUs."]}}